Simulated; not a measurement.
{"series": "the step X–H + H′₂ → X–H′ + HH′ (X is the site's own atom), at the dangling bonds in a stack of amorphous HfO₂ on monolayer WS₂", "what_changes": "the site", "about": "These values are gathered from the members' own records, and the series may have further members that aren't given here. A pair of members is compared in the methods that have both. The methods disagree on it if two put it in opposite orders, each by more than any stated margin, and it's otherwise too close to tell if one is within that margin. Signs are counted likewise. A percentage is null where the mean size is within the margin. Agreement between methods doesn't show that they're right.", "quantities": [{"quantity": "the barrier from the start, in eV", "methods_and_checks": ["Plane-wave PAW DFT, with waves that fade out about a cutoff of 510 eV and end at 561, the one k-point (¼, ¼, ¼) and 0.01 eV of Gaussian smearing. A learned potential proposed each route, and r²SCAN and HSE06 each relaxed its ends and its elastic band, unless a member's note says otherwise. The other hybrids are single points on HSE06's path, and the other functionals on r²SCAN's. Each member has its own lowest route, so the partner atoms can differ, as well as what the series changes. A route has a start and an end. Each is this route's own local minimum, with the reactants or the products side by side, and their lowest form can lie well under it. In this stack r²SCAN has rVV10 and HSE06 has D3(BJ), and the others have no dispersion. Against 10 measured activation energies of H₂'s reaction with dangling bonds and of the H's loss, with zero-point terms, HSE06 was 0.35 eV off on average (16% of their size). That missed our marks, but beat predicting no change between like cases. The others' mean misses were: HISS 0.36 eV (17%), r²SCAN 0.39 eV (18%). At the Si and Ge of a channel, its barriers counted from H₂ in the gas were on average 0.33 eV too low (21%), and its energies to free an H atom 0.48 eV too high (18%). Some of the measured barriers count from H₂ dissolved in the oxide, which could move that first error by 0.1 eV (6%) either way. Those are all in Si, SiGe, SiC or SiO₂, and no other material's, passivant's or step's energy was checked."], "members": [{"member": "a dangling bond on O, backed by one Hf, at H194, 1.4 Å into the amorphous HfO₂ from interface 1, monolayer WS₂ under amorphous HfO₂", "note": "In r²SCAN the path passes a well of at least 0.38 eV, so it is more than one step, and only one of its tops was climbed.", "HSE06": 1.63, "HISS": 1.82, "r²SCAN": 1.59, "RPBE": 1.6}, {"member": "a dangling bond on O, backed by three Hf, at H191, 1.8 Å into the amorphous HfO₂ from interface 1, monolayer WS₂ under amorphous HfO₂", "note": "In HSE06 and r²SCAN the program warned that an end may lie above its minimum, which would make the barrier from it too low. In HSE06 the path passes a well of at least 0.80 eV, so it is more than one step, and only one of its tops was climbed. In HSE06 the path dips at least 0.27 eV under its start on that side of the top, so the barrier from that dip is higher. In r²SCAN the path passes a well of at least 0.38 eV, so it is more than one step, and only one of its tops was climbed. In r²SCAN the path dips at least 0.28 eV under its end on that side of the top, so the barrier from that dip is higher.", "HSE06": 1.06, "HISS": 1.13, "r²SCAN": 1.04, "RPBE": 1.08}, {"member": "a dangling bond on O, backed by three Hf, at H196, 1.4 Å into the amorphous HfO₂ from interface 2, monolayer WS₂ over amorphous HfO₂", "note": "In r²SCAN the path passes a well of at least 0.22 eV, so it is more than one step, and only one of its tops was climbed.", "HSE06": 1.01, "HISS": 1.12, "r²SCAN": 1.0, "RPBE": 0.98}, {"member": "a dangling bond on O, backed by two Hf, at H192, 1.2 Å into the amorphous HfO₂ from interface 1, monolayer WS₂ under amorphous HfO₂", "HSE06": 1.29, "HISS": 1.36, "r²SCAN": 1.3, "RPBE": 1.3}, {"member": "a dangling bond on O, backed by two Hf, at H195, 1.1 Å into the amorphous HfO₂ from interface 2, monolayer WS₂ over amorphous HfO₂", "HSE06": 2.87, "HISS": 3.05, "r²SCAN": 2.77, "RPBE": 2.63}], "agreement": {"margin": 0.05, "all methods": {"on_each_member's_sign": {"agree": 5, "disagree": 0}, "on_each_pair's_order": {"agree": 9, "disagree": 0, "too_close_to_tell": 1}}, "HISS against HSE06": {"on_each_member's_sign": {"agree": 5, "disagree": 0}, "on_each_pair's_order": {"agree": 9, "disagree": 0, "too_close_to_tell": 1}, "mean_difference": 0.124, "mean_absolute_difference_as_percent_of_the_mean_size": 7.9, "mean_absolute_difference_in_changes_between_members_as_percent_of_their_mean_size": 8.2}, "r²SCAN against HSE06": {"on_each_member's_sign": {"agree": 5, "disagree": 0}, "on_each_pair's_order": {"agree": 9, "disagree": 0, "too_close_to_tell": 1}, "mean_difference": -0.032, "mean_absolute_difference_as_percent_of_the_mean_size": 2.3, "mean_absolute_difference_in_changes_between_members_as_percent_of_their_mean_size": 5.8}, "RPBE against HSE06": {"on_each_member's_sign": {"agree": 5, "disagree": 0}, "on_each_pair's_order": {"agree": 9, "disagree": 0, "too_close_to_tell": 1}, "mean_difference": -0.054, "mean_absolute_difference_as_percent_of_the_mean_size": 4.2, "mean_absolute_difference_in_changes_between_members_as_percent_of_their_mean_size": 13.1}}}, {"quantity": "the reverse barrier, in eV", "methods_and_checks": ["Plane-wave PAW DFT, with waves that fade out about a cutoff of 510 eV and end at 561, the one k-point (¼, ¼, ¼) and 0.01 eV of Gaussian smearing. A learned potential proposed each route, and r²SCAN and HSE06 each relaxed its ends and its elastic band, unless a member's note says otherwise. The other hybrids are single points on HSE06's path, and the other functionals on r²SCAN's. Each member has its own lowest route, so the partner atoms can differ, as well as what the series changes. A route has a start and an end. Each is this route's own local minimum, with the reactants or the products side by side, and their lowest form can lie well under it. In this stack r²SCAN has rVV10 and HSE06 has D3(BJ), and the others have no dispersion. Against 10 measured activation energies of H₂'s reaction with dangling bonds and of the H's loss, with zero-point terms, HSE06 was 0.35 eV off on average (16% of their size). That missed our marks, but beat predicting no change between like cases. The others' mean misses were: HISS 0.36 eV (17%), r²SCAN 0.39 eV (18%). At the Si and Ge of a channel, its barriers counted from H₂ in the gas were on average 0.33 eV too low (21%), and its energies to free an H atom 0.48 eV too high (18%). Some of the measured barriers count from H₂ dissolved in the oxide, which could move that first error by 0.1 eV (6%) either way. Those are all in Si, SiGe, SiC or SiO₂, and no other material's, passivant's or step's energy was checked."], "members": [{"member": "a dangling bond on O, backed by one Hf, at H194, 1.4 Å into the amorphous HfO₂ from interface 1, monolayer WS₂ under amorphous HfO₂", "note": "In r²SCAN the path passes a well of at least 0.38 eV, so it is more than one step, and only one of its tops was climbed.", "HSE06": 1.56, "HISS": 1.75, "r²SCAN": 1.53, "RPBE": 1.52}, {"member": "a dangling bond on O, backed by three Hf, at H191, 1.8 Å into the amorphous HfO₂ from interface 1, monolayer WS₂ under amorphous HfO₂", "note": "In HSE06 and r²SCAN the program warned that an end may lie above its minimum, which would make the barrier from it too low. In HSE06 the path passes a well of at least 0.80 eV, so it is more than one step, and only one of its tops was climbed. In HSE06 the path dips at least 0.27 eV under its start on that side of the top, so the barrier from that dip is higher. In r²SCAN the path passes a well of at least 0.38 eV, so it is more than one step, and only one of its tops was climbed. In r²SCAN the path dips at least 0.28 eV under its end on that side of the top, so the barrier from that dip is higher.", "HSE06": 1.06, "HISS": 1.13, "r²SCAN": 1.04, "RPBE": 1.08}, {"member": "a dangling bond on O, backed by three Hf, at H196, 1.4 Å into the amorphous HfO₂ from interface 2, monolayer WS₂ over amorphous HfO₂", "note": "In r²SCAN the path passes a well of at least 0.22 eV, so it is more than one step, and only one of its tops was climbed.", "HSE06": 1.01, "HISS": 1.12, "r²SCAN": 1.0, "RPBE": 0.97}, {"member": "a dangling bond on O, backed by two Hf, at H192, 1.2 Å into the amorphous HfO₂ from interface 1, monolayer WS₂ under amorphous HfO₂", "HSE06": 1.29, "HISS": 1.36, "r²SCAN": 1.3, "RPBE": 1.3}, {"member": "a dangling bond on O, backed by two Hf, at H195, 1.1 Å into the amorphous HfO₂ from interface 2, monolayer WS₂ over amorphous HfO₂", "HSE06": 2.87, "HISS": 3.06, "r²SCAN": 2.77, "RPBE": 2.63}], "agreement": {"margin": 0.05, "all methods": {"on_each_member's_sign": {"agree": 5, "disagree": 0}, "on_each_pair's_order": {"agree": 9, "disagree": 0, "too_close_to_tell": 1}}, "HISS against HSE06": {"on_each_member's_sign": {"agree": 5, "disagree": 0}, "on_each_pair's_order": {"agree": 9, "disagree": 0, "too_close_to_tell": 1}, "mean_difference": 0.126, "mean_absolute_difference_as_percent_of_the_mean_size": 8.1, "mean_absolute_difference_in_changes_between_members_as_percent_of_their_mean_size": 8.5}, "r²SCAN against HSE06": {"on_each_member's_sign": {"agree": 5, "disagree": 0}, "on_each_pair's_order": {"agree": 9, "disagree": 0, "too_close_to_tell": 1}, "mean_difference": -0.03, "mean_absolute_difference_as_percent_of_the_mean_size": 2.2, "mean_absolute_difference_in_changes_between_members_as_percent_of_their_mean_size": 5.7}, "RPBE against HSE06": {"on_each_member's_sign": {"agree": 5, "disagree": 0}, "on_each_pair's_order": {"agree": 9, "disagree": 0, "too_close_to_tell": 1}, "mean_difference": -0.058, "mean_absolute_difference_as_percent_of_the_mean_size": 4.5, "mean_absolute_difference_in_changes_between_members_as_percent_of_their_mean_size": 13.5}}}, {"quantity": "the reaction energy, in eV", "methods_and_checks": ["Plane-wave PAW DFT, with waves that fade out about a cutoff of 510 eV and end at 561, the one k-point (¼, ¼, ¼) and 0.01 eV of Gaussian smearing. A learned potential proposed each route, and r²SCAN and HSE06 each relaxed its ends and its elastic band, unless a member's note says otherwise. The other hybrids are single points on HSE06's path, and the other functionals on r²SCAN's. Each member has its own lowest route, so the partner atoms can differ, as well as what the series changes. A route has a start and an end. Each is this route's own local minimum, with the reactants or the products side by side, and their lowest form can lie well under it. In this stack r²SCAN has rVV10 and HSE06 has D3(BJ), and the others have no dispersion. Against 10 measured activation energies of H₂'s reaction with dangling bonds and of the H's loss, with zero-point terms, HSE06 was 0.35 eV off on average (16% of their size). That missed our marks, but beat predicting no change between like cases. The others' mean misses were: HISS 0.36 eV (17%), r²SCAN 0.39 eV (18%). At the Si and Ge of a channel, its barriers counted from H₂ in the gas were on average 0.33 eV too low (21%), and its energies to free an H atom 0.48 eV too high (18%). Some of the measured barriers count from H₂ dissolved in the oxide, which could move that first error by 0.1 eV (6%) either way. Those are all in Si, SiGe, SiC or SiO₂, and no other material's, passivant's or step's energy was checked."], "members": [{"member": "a dangling bond on O, backed by one Hf, at H194, 1.4 Å into the amorphous HfO₂ from interface 1, monolayer WS₂ under amorphous HfO₂", "note": "In r²SCAN the path passes a well of at least 0.38 eV, so it is more than one step, and only one of its tops was climbed.", "HSE06": 0.07, "HISS": 0.07, "r²SCAN": 0.07, "RPBE": 0.08}, {"member": "a dangling bond on O, backed by three Hf, at H191, 1.8 Å into the amorphous HfO₂ from interface 1, monolayer WS₂ under amorphous HfO₂", "note": "In HSE06 and r²SCAN the program warned that an end may lie above its minimum, which would make the barrier from it too low. In HSE06 the path passes a well of at least 0.80 eV, so it is more than one step, and only one of its tops was climbed. In HSE06 the path dips at least 0.27 eV under its start on that side of the top, so the barrier from that dip is higher. In r²SCAN the path passes a well of at least 0.38 eV, so it is more than one step, and only one of its tops was climbed. In r²SCAN the path dips at least 0.28 eV under its end on that side of the top, so the barrier from that dip is higher.", "HSE06": 0.0, "HISS": 0.0, "r²SCAN": 0.0, "RPBE": 0.0}, {"member": "a dangling bond on O, backed by three Hf, at H196, 1.4 Å into the amorphous HfO₂ from interface 2, monolayer WS₂ over amorphous HfO₂", "note": "In r²SCAN the path passes a well of at least 0.22 eV, so it is more than one step, and only one of its tops was climbed.", "HSE06": 0.0, "HISS": 0.0, "r²SCAN": 0.0, "RPBE": 0.0}, {"member": "a dangling bond on O, backed by two Hf, at H192, 1.2 Å into the amorphous HfO₂ from interface 1, monolayer WS₂ under amorphous HfO₂", "HSE06": 0.0, "HISS": 0.0, "r²SCAN": 0.0, "RPBE": 0.0}, {"member": "a dangling bond on O, backed by two Hf, at H195, 1.1 Å into the amorphous HfO₂ from interface 2, monolayer WS₂ over amorphous HfO₂", "HSE06": 0.0, "HISS": 0.0, "r²SCAN": 0.0, "RPBE": 0.0}], "agreement": {"margin": 0.05, "all methods": {"on_each_member's_sign": {"agree": 1, "disagree": 0, "too_close_to_tell": 4}, "on_each_pair's_order": {"agree": 4, "disagree": 0, "too_close_to_tell": 6}}, "HISS against HSE06": {"on_each_member's_sign": {"agree": 1, "disagree": 0, "too_close_to_tell": 4}, "on_each_pair's_order": {"agree": 4, "disagree": 0, "too_close_to_tell": 6}, "mean_difference": 0.0, "mean_absolute_difference_as_percent_of_the_mean_size": null, "mean_absolute_difference_in_changes_between_members_as_percent_of_their_mean_size": null}, "r²SCAN against HSE06": {"on_each_member's_sign": {"agree": 1, "disagree": 0, "too_close_to_tell": 4}, "on_each_pair's_order": {"agree": 4, "disagree": 0, "too_close_to_tell": 6}, "mean_difference": 0.0, "mean_absolute_difference_as_percent_of_the_mean_size": null, "mean_absolute_difference_in_changes_between_members_as_percent_of_their_mean_size": null}, "RPBE against HSE06": {"on_each_member's_sign": {"agree": 1, "disagree": 0, "too_close_to_tell": 4}, "on_each_pair's_order": {"agree": 4, "disagree": 0, "too_close_to_tell": 6}, "mean_difference": 0.002, "mean_absolute_difference_as_percent_of_the_mean_size": null, "mean_absolute_difference_in_changes_between_members_as_percent_of_their_mean_size": null}}}, {"quantity": "the top's height over the separated reactants, with the site neutral, any molecule in the gas and any carrier at the band edge of monolayer WS₂, in eV", "methods_and_checks": ["Plane-wave PAW DFT, with waves that fade out about a cutoff of 510 eV and end at 561, the one k-point (¼, ¼, ¼) and 0.01 eV of Gaussian smearing. A learned potential proposed each route, and r²SCAN and HSE06 each relaxed its ends and its elastic band, unless a member's note says otherwise. The other hybrids are single points on HSE06's path, and the other functionals on r²SCAN's. Each member has its own lowest route, so the partner atoms can differ, as well as what the series changes. A route has a start and an end. Each is this route's own local minimum, with the reactants or the products side by side, and their lowest form can lie well under it. In this stack r²SCAN has rVV10 and HSE06 has D3(BJ), and the others have no dispersion. Against 10 measured activation energies of H₂'s reaction with dangling bonds and of the H's loss, with zero-point terms, HSE06 was 0.35 eV off on average (16% of their size). That missed our marks, but beat predicting no change between like cases. The others' mean misses were: HISS 0.36 eV (17%), r²SCAN 0.39 eV (18%). At the Si and Ge of a channel, its barriers counted from H₂ in the gas were on average 0.33 eV too low (21%), and its energies to free an H atom 0.48 eV too high (18%). Some of the measured barriers count from H₂ dissolved in the oxide, which could move that first error by 0.1 eV (6%) either way. Those are all in Si, SiGe, SiC or SiO₂, and no other material's, passivant's or step's energy was checked."], "members": [{"member": "a dangling bond on O, backed by one Hf, at H194, 1.4 Å into the amorphous HfO₂ from interface 1, monolayer WS₂ under amorphous HfO₂", "note": "In r²SCAN the path passes a well of at least 0.38 eV, so it is more than one step, and only one of its tops was climbed.", "HSE06": 1.56, "HISS": 1.95, "r²SCAN": 1.56, "RPBE": 2.03}, {"member": "a dangling bond on O, backed by three Hf, at H191, 1.8 Å into the amorphous HfO₂ from interface 1, monolayer WS₂ under amorphous HfO₂", "note": "In HSE06 and r²SCAN the program warned that an end may lie above its minimum, which would make the barrier from it too low. In HSE06 the path passes a well of at least 0.80 eV, so it is more than one step, and only one of its tops was climbed. In HSE06 the path dips at least 0.27 eV under its start on that side of the top, so the barrier from that dip is higher. In r²SCAN the path passes a well of at least 0.38 eV, so it is more than one step, and only one of its tops was climbed. In r²SCAN the path dips at least 0.28 eV under its end on that side of the top, so the barrier from that dip is higher.", "HSE06": 0.99, "HISS": 1.26, "r²SCAN": 1.01, "RPBE": 1.51}, {"member": "a dangling bond on O, backed by three Hf, at H196, 1.4 Å into the amorphous HfO₂ from interface 2, monolayer WS₂ over amorphous HfO₂", "note": "In r²SCAN the path passes a well of at least 0.22 eV, so it is more than one step, and only one of its tops was climbed.", "HSE06": 1.23, "HISS": 1.55, "r²SCAN": 1.33, "RPBE": 1.84}, {"member": "a dangling bond on O, backed by two Hf, at H192, 1.2 Å into the amorphous HfO₂ from interface 1, monolayer WS₂ under amorphous HfO₂", "HSE06": 1.34, "HISS": 1.6, "r²SCAN": 1.4, "RPBE": 1.95}, {"member": "a dangling bond on O, backed by two Hf, at H195, 1.1 Å into the amorphous HfO₂ from interface 2, monolayer WS₂ over amorphous HfO₂", "HSE06": 3.12, "HISS": 3.51, "r²SCAN": 3.12, "RPBE": 3.53}], "agreement": {"margin": 0.05, "all methods": {"on_each_member's_sign": {"agree": 5, "disagree": 0}, "on_each_pair's_order": {"agree": 9, "disagree": 0, "too_close_to_tell": 1}}, "HISS against HSE06": {"on_each_member's_sign": {"agree": 5, "disagree": 0}, "on_each_pair's_order": {"agree": 9, "disagree": 0, "too_close_to_tell": 1}, "mean_difference": 0.326, "mean_absolute_difference_as_percent_of_the_mean_size": 19.8, "mean_absolute_difference_in_changes_between_members_as_percent_of_their_mean_size": 8.3}, "r²SCAN against HSE06": {"on_each_member's_sign": {"agree": 5, "disagree": 0}, "on_each_pair's_order": {"agree": 10, "disagree": 0}, "mean_difference": 0.036, "mean_absolute_difference_as_percent_of_the_mean_size": 2.2, "mean_absolute_difference_in_changes_between_members_as_percent_of_their_mean_size": 5.7}, "RPBE against HSE06": {"on_each_member's_sign": {"agree": 5, "disagree": 0}, "on_each_pair's_order": {"agree": 10, "disagree": 0}, "mean_difference": 0.524, "mean_absolute_difference_as_percent_of_the_mean_size": 31.8, "mean_absolute_difference_in_changes_between_members_as_percent_of_their_mean_size": 11.8}}}]}